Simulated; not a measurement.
{"step": "SiICH2CHCH2* → CH2CHCH2* + SiI*", "face": "IrSi(011)", "about": "Part of a network of reactions for the thermal atomic layer deposition of IrSi on itself. The slab was cut from the crystal at rev-vdW-DF2's lattice (a = 5.556, b = 3.295, c = 6.265 Å), and is 7.4 Å thick, with its lowest 50% of atoms held and Si outermost. In rev-vdW-DF2 it had the lowest surface energy, by only 1 to 3%, of 38 endings of 9 low-index faces that aren't polar, each in its smallest cell, at chemical potentials midway between those of the film's equilibria with its two neighbouring solids. In rev-vdW-DF2's tests of this slab with Cl, CO and an adatom, a finer k-mesh than the energies' moved an energy of adsorption by up to 0.03 eV (1.6%), and more held layers by 0.07 eV (4.1%), where the percentages are of those energies' mean size.", "method": "Plane-wave PAW DFT in our DFT code. rev-vdW-DF2 made the structures and vibrations, from starts that learned potentials proposed, and r²SCAN+rVV10, optB88-vdW and RPBE are single points on those structures. optB88-vdW is close kin to rev-vdW-DF2, so their agreement shows little, and RPBE has no dispersion, so it binds large fragments too weakly. A star marks what is adsorbed. Each fragment is alone in its cell on a clean face, where a film that grows is crowded and rough. Energies are electronic, with no zero-point energy unless they say so. The slab is Ir48Si48, with its lowest 48 atoms held, in a cell of 1.57 nm² by 25 Å, with a dipole correction. Its k-mesh is 2×2 shifted for structures and 2×2 shifted for energies, which are extrapolated from a Gaussian smearing of 0.2 eV. Each energy had a search for lower electronic states. rev-vdW-DF2's also tested for a magnet, and the other methods have spin only where it found one. Wavenumbers are with the slab held still, so by the reduced mass the stretch of a bond to one of its atoms is too low, by up to about half where that atom is much the lighter. Reactants and products are each at their lowest found, and apart, from runs that aren't among those timed here. Atoms count as bonded within 1.22 times the sum of their covalent radii plus 0.1 Å, and hollows of different stacking aren't told apart.", "search": "The learned potential PET-MAD began 18 scans and 40 guesses with the bonds half made, and refined the lowest, which it also tried at 24 other places. Another learned potential climbed from 32 copies of the lowest tops. DFT tried 3 of the lowest paths, and a lower one may exist. Moves between sites and conformers are taken to be faster than the step. One calculator jumped between all these structures, which is the likely cause of any warning on its trajectory's energy.", "known_errors": ["Against 15 barriers of small molecules on Ru, Rh, Ir and NiAl, derived from measurements (three are those of functionals that match molecular beams, one of them RPBE), the mean absolute error was 0.41 eV (46% of the mean size) in rev-vdW-DF2, 0.50 (55%) in r²SCAN+rVV10, 0.35 (39%) in optB88-vdW and 0.16 (18%) in RPBE. On average rev-vdW-DF2 put the 7 from the gas 0.56 eV (77%) too low, the 5 splittings on the surface 0.29 eV (31%) too low and the 3 recombinations 0.28 eV (22%) too high. In rev-vdW-DF2, 29 differences between them of over 0.2 eV (0.87 on average) were 58% off, and 86% had the right sign. So rev-vdW-DF2 missed our pass mark (0.2 eV and 25%, with differences under 50% off and 85% right in sign). RPBE met it. Trends between faces are barely tested. No measured case had a halogen, a precursor or a large ligand, or was on Mo or a silicide.", "A random 162 steps were searched again on PET-MAD alone, about three times as hard and from another seed. In rev-vdW-DF2 its top was over 0.1 eV lower (about 14% of a typical barrier) in 24, and that much higher in 11. Only 10 of the lower ones were converged saddles that lead to the products, and those were at most 0.5 eV lower.", "As a test of the program alone, VASP made r²SCAN+rVV10 single points on the same structures for 1099 steps of smaller fragments without spin. Its barriers differed from our DFT code's by a mean 0.004 eV (0.6% of their mean size), and by at most 0.03."], "outcome": "The top is a saddle that was converged on DFT's forces, with a negative curvature along its mode. DFT relaxations from its two sides gave the structures before and after it. Those could stop at 0.05 eV/Å, so either may be a shelf and no true minimum.", "top_above_the_reactants_eV": {"rev-vdW-DF2": 0.97, "r²SCAN+rVV10": 1.26, "optB88-vdW": 0.92, "RPBE": 0.96, "range": "0.34 eV, 33% of their mean size (0.34 eV without RPBE)"}, "reaction_energy_eV": {"rev-vdW-DF2": 0.26, "r²SCAN+rVV10": 0.41, "optB88-vdW": 0.18, "RPBE": 0.18, "range": "0.23 eV, 89% of their mean size (0.23 eV without RPBE)", "signs": "agree"}, "rates": {"about": "By transition-state theory, at kT/h over the highest in free energy of the top and the two sides, with no tunnelling, diffusion or count of equivalent paths. Where two fragments meet, a constant is per site, and is to be multiplied by both coverages. The adsorbate's atoms vibrate harmonically on a rigid slab, with imaginary modes and those under 50 cm⁻¹ raised to that, which understates the entropy of what is loosely bound.", "°C": [200, 300, 400], "forward": {"rev-vdW-DF2_zero_point_change_to_the_top_eV": -0.04, "rev-vdW-DF2_prefactor_over_the_top_at_300_°C_per_s": "2.2e+13", "log10_rate_constant_per_s": {"rev-vdW-DF2": [3.3, 5.2, 6.4], "r²SCAN+rVV10": [0.3, 2.6, 4.3], "optB88-vdW": [3.9, 5.6, 6.8], "RPBE": [3.5, 5.3, 6.6], "range": [3.6, 3.0, 2.5], "range_without_RPBE": [3.6, 3.0, 2.5]}}, "backward": {"rev-vdW-DF2_zero_point_change_to_the_top_eV": -0.01, "rev-vdW-DF2_prefactor_over_the_top_at_300_°C_per_s": "6.6e+12", "log10_rate_constant_per_s": {"rev-vdW-DF2": [5.3, 6.7, 7.6], "r²SCAN+rVV10": [3.8, 5.4, 6.5], "optB88-vdW": [5.1, 6.4, 7.4], "RPBE": [4.7, 6.1, 7.1], "range": [1.5, 1.3, 1.1], "range_without_RPBE": [1.5, 1.3, 1.1]}}}, "in_rev-vdW-DF2": {"apart": {"SiICH2CHCH2*": "C to 1 Ir; C to 1 Si; Si to 2 Ir; I to 1 Si", "CH2CHCH2*": "C to 1 Si (×2); C to 1 Ir", "SiI*": "Si to 2 Ir; I to 1 Si"}, "along_the_path": {"before": {"eV_against_the_top_on_the_structures_mesh": -0.7, "parting_C6–Si9_Å": 1.95, "bonded": "C to 1 Si; C to 1 Ir; Si to 2 Ir; I to 1 Si"}, "top": {"eV_against_the_top_on_the_structures_mesh": 0.0, "parting_C6–Si9_Å": 2.49, "bonded": "C to 1 Si; C to 1 Ir; Si to 2 Ir; I to 1 Si"}, "after": {"eV_against_the_top_on_the_structures_mesh": -0.25, "parting_C6–Si9_Å": 3.16, "bonded": "C to 1 Si; C to 1 Ir (×2); Si to 2 Ir; I to 1 Si"}}, "at_the_top": {"bonds_to_the_slab_Å": {"C1–Si(s)": [1.89], "C4–Ir(s)": [2.23], "Si9–Ir(s)": [2.35, 2.42], "I10–Si(s)": [2.56]}, "own_bonds_Å": {"C1–C4": 1.51, "C4–C6": 1.43}, "bader_charge_e": -0.28, "bader_charges_e": {"C1": -0.63, "C4": -0.08, "C6": -0.2, "Si9": 0.88, "I10": -0.44}, "work_function_eV": {"clean": 4.95, "with_it": 4.7}, "d_band_centre_of_the_bonded_atoms_when_clean_eV": -2.12, "largest_move_of_a_slab_atom_Å": 0.29, "wavenumbers_cm-1": "114i 29 39 116 126 151 171 202 231 319 388 426 599 667 715 833 915 966 1010 1064 1159 1188 1333 1379 1396 2948 2984 2987 3014 3081", "structure_Å": "C1 0.00 0.00 1.98; H2 0.68 0.58 2.62; H3 -1.00 -0.06 2.44; C4 0.55 -1.36 1.61; H5 1.64 -1.35 1.44; C6 0.05 -2.60 2.11; H7 0.82 -3.34 2.36; H8 -0.81 -2.55 2.79; Si9 -0.93 -4.68 1.14; I10 -3.68 -5.51 2.69; Si(s) -0.18 0.61 0.20; Ir(s) -0.30 -1.92 -0.37; Ir(s) -2.04 -4.35 -0.90; Ir(s) 0.04 -6.20 -0.47; Si(s) -3.95 -5.51 0.15"}}, "run_times": ["a search for a fragment's poses with the learned potential PET-MAD (106 atoms): 923 s on 16 vCPUs (Intel Xeon).", "a search for a step's saddles with the learned potential PET-MAD (106 atoms): 980 s on 16 vCPUs (AMD EPYC).", "rev-vdW-DF2 search for a saddle and its ends in our DFT code, with the learned potential PET-MAD choosing the steps, 2 runs (106 atoms): 512 to 1,902 s each on 16 vCPUs (AMD EPYC).", "rev-vdW-DF2 relaxation of a slab in our DFT code (96 atoms): 55 s on 16 vCPUs (AMD EPYC).", "rev-vdW-DF2 single point on a slab in our DFT code, with a search for lower electronic states, 3 runs (96 to 106 atoms): 29 to 288 s each on 16 vCPUs (AMD EPYC).", "r²SCAN+rVV10 single point on a slab in our DFT code, with a search for lower electronic states, 2 runs (96 to 106 atoms): 116 to 166 s each on 16 vCPUs (AMD EPYC).", "optB88-vdW single point on a slab in our DFT code, with a search for lower electronic states, 2 runs (96 to 106 atoms): 31 to 38 s each on 16 vCPUs (AMD EPYC).", "RPBE single point on a slab in our DFT code, with a search for lower electronic states, 2 runs (96 to 106 atoms): 21 to 32 s each on 16 vCPUs (AMD EPYC).", "searches for saddles and their ends with a learned potential, and not DFT (106 atoms): 10 s on one shared H100.", "rev-vdW-DF2 force constants of an adsorbate by finite differences in our DFT code, 2 runs (106 atoms): 581 to 781 s each on 16 vCPUs (AMD EPYC)."]}